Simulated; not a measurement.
{"formula": "CsHoS2", "space_group": "R-3m", "property": "band gap under pressure", "method": {"name": "r²SCAN+rVV10, from cells of slightly less and more volume with the shape and atoms relaxed, at 0 K", "program": "our DFT code", "known_error": "In our tests of r²SCAN on nine mostly stiff crystals without moments, the gap's dE/d ln V was on average 1.0 eV from the measured one and its dE/dP 7 meV per GPa, though a soft crystal's error per GPa can be many times that; none of those tests used our PAW files with 4f in the core."}, "notes": ["With 4f held in the core, the band edges are those of the other electrons, and the real crystal may have a 4f level between them.", "The remaining notes are on the crystal's structure and ground state.", "Ho is calculated as trivalent, with its 4f electrons held in the core, so their moment and levels are left out. Its PAW file is pslibrary's, regenerated with an added f projector that was set by agreement with VASP.", "The gap in r²SCAN+rVV10 is usually too narrow, but the 4f levels that are left out, above all Pr's and Tb's, can really lie inside a wide gap, and make the real one narrower still."], "structure": {"cell": {"a": 4.032, "c": 24.042}, "sites": [["Cs", "3a", 0, 0, 0], ["Ho", "3b", 0, 0, 0.5], ["S", "6c", 0, 0, 0.2274]], "relaxed_in": "r²SCAN+rVV10", "starting_structure": "a calculated one from the Materials Project"}, "values": {"gap_slope_with_pressure_meV_per_GPa": -42.7, "gap_slope_with_log_volume_eV": 2.09, "least_direct_gap_slope_with_log_volume_eV": 1.59, "hydrostatic_bulk_modulus_GPa": 48.9}, "ground_state": {"method": "r²SCAN+rVV10", "program": "our DFT code", "energy_above_hull_meV_per_atom": 0, "band_gap_eV": 2.4, "magnetic_order_without_4f_moments": "none"}, "notes_on_the_results": {"notes": ["With 2% less and more volume (steps of 0.02 in ln V), and the shape and atoms relaxed, the pressure changes by +1.02 and −0.94 GPa, which is a bulk modulus of 48.9 GPa. Each 1% of volume changes a by 0.35% and c by 0.30%.", "The r²SCAN+rVV10 gap changes by −43 meV when squeezed and by +40 meV when stretched, so dE/d ln V is 2.09 eV and dE/dP is −42.7 meV per GPa.", "The least direct gap changes by −34 meV when squeezed and by +30 meV when stretched, so its dE/d ln V is 1.59 eV and its dE/dP is −32.5 meV per GPa."]}, "run_times": {"this_property": ["Our DFT code, r²SCAN+rVV10 relaxation in a fixed cell, 5 runs (4 atoms, 392 k-points): from 9 s (1 step) to 17 s (3 steps) on 4 vCPUs (AMD EPYC), summing to 65 s.", "Our DFT code, r²SCAN+rVV10 single point with band energies, 3 runs (4 atoms, 100 k-points, bands at 39 k-points): 5 to 6 s each on 4 vCPUs (AMD EPYC), summing to 17 s.", "Together these used 5.5 vCPU-minutes."]}}